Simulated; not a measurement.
{"kind": "the pinning of a ferroelectric domain wall by a point defect", "material": "AlN", "phase": "wurtzite (P6₃mc), whose non-polar parent has flat hexagonal layers. That phase is assumed, and needn't be the stable one, nor switch in practice", "condition": "on its own relaxed lattice", "wall": "180° wall on (10-10), the zigzag inversion boundary IDB*", "defect": "a proton bound to N, with a charge of +1", "site": "at (0.667, 0.333, 0) of the non-polar parent's cell", "method": "Plane-wave PAW DFT at 0 K, with no applied field and no zero-point energy, in our DFT code, whose builds are named with the runs below. The main method is r²SCAN+rVV10, on whose forces the structures were relaxed. The periodic cell has 432 sites and two walls, and is 24 Å long. Its vectors are held at the clean cell's, midway through a step. The defect repeats every 12.4 Å along the wall, one to 185 Å², and every energy is for that area. A uniform background balances its charge, with no correction. Its images make a charged sheet, whose field can attract a wall that is more polarisable than a domain. One wall was put at 4 places, 2.7 Å apart. At each, the defect began on its own site, wherever the switching had carried that, and its diffusion wasn't searched. Deep in a domain the defect lies 7.2 Å or more from either wall. Each time DFT relaxed it, the learned potential PET-MAD then relaxed 11 shaken copies, and DFT tried the lowest other forms that it found, and those from the wall's other places, if any. A wall's stated distance leaves out any slide or lean of under a fifth of a step. At its lowest place, the host's moves and any empty site count from a clean cell whose wall lies only about there, which can shift them by 0.1 Å or more. A climbing elastic band joins each place to the next. It began on the clean wall's path, and on another too where PET-MAD found a lower one from other orders of the moving rows. The wall was held flat, so that all the rows of atoms in one plane reverse together, and PET-MAD proposed the band's steps. A wall that moves row by row meets lower barriers. The values in r²SCAN, PBEsol, LDA and HSE06 are single points on the main method's structures, stretched to each one's own lattice, which tend to agree better than separate relaxations would. Our DFT code's energies are on a shifted 2×2×1 k-mesh, at a cutoff of 540 eV (510 in HSE06). Its search for lower electronic states was on for each of those points, which were closed shells, without spin.", "numerical_checks": "For 55 cases in AlN, GaN and ZnO, a cell of 1.5 or 2 times the area, with longer columns, changed 54 bindings by 0.012 eV on average (7% of their mean size, and 0.15 eV at most, though some under 0.04 eV rose by half or more), and one by 0.22 eV, or 46% (GaN's N vacancy with a charge of +3, which took another form in the wider cell). But the barrier through the defect, less the clean wall's, fell in 46 of the 47 that have one, on average by about 100% of its mean size, and in nine enough to change its sign. For three defects in PbTiO₃, at 2.25 times the area, those two changes were 27% and 87%. For six at HfO₂'s Pbca wall, at twice the area, they were 7% and 104%, and for a charged vacancy the second changed sign. At another of HfO₂'s (010) walls three bindings fell by 8 to 38%, most for a charged vacancy that had held the wall partway through a step. So barriers, and such bindings, hold only for the cell that is named. Other walls of fluorites, and the niobates, hadn't been compared so. In 16 cases VASP's bindings on the same structures differed by 4% on average. Three times as many shaken copies changed none of 15 defects in AlN, HfO₂ and PbTiO₃ by over 1 meV, but shakes can miss a lower form altogether. Only fluorites can have had such starts, and the method says if they did. ", "series": ["The 180° wall on (10-10), the zigzag inversion boundary IDB*, in AlN, on its own relaxed lattice, with a defect at (0.667, 0.333, 0) of the non-polar parent's cell, in a supercell of 432 sites, changing the defect", "The 180° wall on (10-10), the zigzag inversion boundary IDB*, in AlN, with a proton bound to N, with a charge of +1, at (0.667, 0.333, 0) of the non-polar parent's cell, changing the cell's width"], "lab_check": "No measured barrier or binding energy was found, nor any directly measured wall energy, so those are unchecked. The main method met five of six marks on walls' structure and gap, which were set beforehand. At GaN's (10-10) wall one domain's Ga layers lie 7.5 pm along c from the other's N layers, against a measured 8 ± 1 (7% less), and the wall expands by 4.7 pm, against 0 ± 4, which is the miss (1.7% of the planes' spacing; Labat et al., doi:10.1021/acsnano.5b03857). That plane is lower than (11-20), as is seen. The gap there is unchanged within 0.4%, where luminescence suggests a fall of 0.55% (arXiv:1607.04036). That met its mark only barely, so small changes of a gap shouldn't be trusted. In GaN with 31% Sc, the steps between facing columns are 2% larger for the metals, and 15% smaller for N, than those imaged in a film that its authors modelled at that share (arXiv:2312.08645).", "doubts": ["Some of these results are doubtful; see the notes after them."], "frame": "The wall lies in the xy plane, with the domain A above it and B below, and a step moves it upwards, so that B grows. From the non-polar parent, A's cations are shifted against its anions towards +x, and B's towards −x, and at a 90° wall both towards +z as well. A row is a line of atoms along x.", "meanings": "The binding energy is how far the lowest of the wall's places lies below the defect deep in the domain that it prefers. It's about zero or negative for a defect that repels the wall. The highest climb is the largest rise from any place to a later one as the wall passes, where steps beyond those calculated are taken to have the clean barrier.", "binding_energy_eV": {"r²SCAN+rVV10": 0.554, "r²SCAN": 0.528, "PBEsol": 0.55, "LDA": 0.576, "HSE06": 0.541}, "energy_deep_in_B_less_that_deep_in_A_eV": {"r²SCAN+rVV10": 0.0, "r²SCAN": 0.0, "PBEsol": 0.0, "LDA": 0.0, "HSE06": 0.0}, "clean_wall's_barrier_eV": {"r²SCAN+rVV10": 6.034, "r²SCAN": 6.017, "PBEsol": 5.594, "LDA": 5.791, "HSE06": 5.947}, "barrier_of_the_step_through_the_defect_upwards_and_downwards_eV": {"r²SCAN+rVV10": [5.055, 5.798], "r²SCAN": [5.042, 5.788], "PBEsol": [4.636, 5.34], "LDA": [4.796, 5.496], "HSE06": [4.967, 5.722]}, "highest_climb_to_pass_the_defect_upwards_and_downwards_eV": {"r²SCAN+rVV10": [6.693, 6.593], "r²SCAN": [6.656, 6.549], "PBEsol": [6.22, 6.146], "LDA": [6.441, 6.366], "HSE06": [6.585, 6.491]}, "agreement": "The methods agree on the sign of the defect's binding energy to the wall, and span 8% of the largest value. The methods agree on the sign of the barrier of the step through the defect, as the mean of its two directions, less the clean wall's, and span 7% of the largest value. The methods agree on the sign of the highest climb to pass the defect, in the harder direction, less the clean wall's barrier, and span 5% of the largest value.", "as_the_wall_passes": {"states": ["defect deep in A", "wall 4.5 Å below the proton's anion", "top of band 1", "wall 1.8 Å below the proton's anion", "top of band 2", "wall 0.9 Å above the proton's anion", "top of band 3", "wall 3.6 Å above the proton's anion", "defect deep in B"], "energies_eV": {"r²SCAN+rVV10": [0.0, 0.014, 6.039, 0.19, 5.245, -0.554, 6.139, -0.042, 0.0], "r²SCAN": [0.0, 0.014, 6.021, 0.219, 5.261, -0.528, 6.128, -0.042, 0.0], "PBEsol": [0.0, 0.013, 5.596, 0.154, 4.79, -0.55, 5.67, -0.036, 0.0], "LDA": [0.0, 0.013, 5.79, 0.125, 4.921, -0.576, 5.866, -0.036, 0.0], "HSE06": [0.0, 0.014, 5.95, 0.214, 5.181, -0.541, 6.044, -0.04, 0.0]}}, "in_r²SCAN+rVV10": {"clean_wall_energy_mJ_per_m2": 257, "single_domain": {"lattice_Å": {"a": 3.104, "c": 4.973}, "change_of_polarisation_as_the_wall_passes_by_Berry_phases_µC_per_cm2": 269.7}, "deep_in_A": {"a proton bound to N": {"distances_to_the_nearest_counter_ions_Å": [1.01, 2.54], "Bader_charge": 0.23}, "furthest_move_of_a_host_atom": "Al, by 0.83 Å"}, "deep_in_B": {"a proton bound to N": {"distances_to_the_nearest_counter_ions_Å": [1.01, 2.54], "Bader_charge": 0.23}, "furthest_move_of_a_host_atom": "Al, by 0.83 Å"}, "at_the_lowest_of_the_wall's_places": {"a proton bound to N": {"distances_to_the_nearest_counter_ions_Å": [1.02, 2.41], "Bader_charge": 0.27}, "furthest_move_of_a_host_atom": "Al, by 0.83 Å"}}, "from_the_last_filled_level_to_the_first_empty_one_on_the_k-mesh_deep_in_A_deep_in_B_and_at_the_lowest_place_eV": {"about": "The charged sheet bends the bands across this cell, which can narrow these by 1 eV or more, and in a squat cell its images can widen them. So they're neither the crystal's gap nor a lone defect's level.", "r²SCAN+rVV10": [5.04, 5.04, 5.04], "HSE06": [5.8, 5.8, 5.79], "with_the_walls_and_no_defect": {"r²SCAN+rVV10": 5.18, "HSE06": 5.93}}, "structure_in_r²SCAN+rVV10": {"about": "The atoms within 3.9 Å of the defect at the lowest of the wall's places, in Å from it.", "atoms": ["H 0.000 0.000 0.000", "N -0.920 -0.001 0.442", "Al 1.974 -0.001 0.599", "Al -1.419 1.611 -0.421", "Al -1.418 -1.613 -0.421", "Al -0.596 -0.001 2.318", "N 1.791 1.558 -0.397", "N 1.791 -1.560 -0.397", "N 1.316 -0.001 2.326", "N -0.756 1.549 -2.179", "N -0.756 -1.551 -2.179", "Al 1.144 1.544 -2.187", "Al 1.144 -1.547 -2.187", "N -0.761 3.101 0.465", "N -0.761 -3.103 0.465", "Al 1.158 3.098 0.466", "Al 1.158 -3.100 0.466", "Al -1.352 -0.001 -3.086", "N 1.735 -0.001 -3.080", "N -3.282 1.562 -0.416", "N -3.281 -1.564 -0.416", "N -1.224 1.534 3.192", "N -1.224 -1.536 3.192", "Al -3.854 -0.001 0.446"]}, "notes_on_the_results": {"doubts": ["Band 1 didn't fully converge, and the largest force at its top is 0.02 eV/Å."]}, "run_times": ["r²SCAN+rVV10 relaxation of the unit cell in our DFT code, with starts or steps proposed by the learned potential PET-MAD, and its Berry phases (4 atoms): 26 s on 8 vCPUs (AMD EPYC).", "r²SCAN+rVV10 relaxations and elastic bands of a clean wall in our DFT code, with starts or steps proposed by the learned potential PET-MAD (36 atoms): 259 s on 8 vCPUs (AMD EPYC).", "r²SCAN+rVV10 single points in our DFT code, with a search for lower electronic states (36 atoms): 39 s on 8 vCPUs (AMD EPYC).", "r²SCAN+rVV10 relaxations and elastic bands of the clean wall in the defect's cell, in our DFT code, with starts or steps proposed by the learned potential PET-MAD (432 atoms): 4,038 s on 32 vCPUs (AMD EPYC).", "r²SCAN+rVV10 relaxations of the defect with the wall at one place, in our DFT code, with starts or steps proposed by the learned potential PET-MAD, 6 runs (433 atoms): 749 to 2,056 s each on 16 vCPUs (AMD EPYC, AMD EPYC 9755, AMD EPYC 9R45, Intel Xeon, Intel Xeon 6975P-C).", "r²SCAN+rVV10 relaxations in our DFT code, where the defect's forms at the wall's places differed, from each other's (433 atoms): 8,571 s on 16 vCPUs (Intel Xeon).", "r²SCAN+rVV10 elastic bands of one step of the wall, in our DFT code, with starts or steps proposed by the learned potential PET-MAD, 3 runs (433 atoms): 7,561 to 15,850 s each on 16 vCPUs (AMD EPYC, Intel Xeon).", "r²SCAN+rVV10 single points in our DFT code, with a search for lower electronic states, 2 runs (432 to 433 atoms): 626 to 2,204 s each on 16 vCPUs (AMD EPYC, Intel Xeon).", "r²SCAN relaxation of the unit cell in our DFT code, with starts or steps proposed by the learned potential PET-MAD, and its Berry phases (4 atoms): 22 s on 8 vCPUs (AMD EPYC).", "r²SCAN single points in our DFT code, with a search for lower electronic states, 2 runs (432 to 433 atoms): 438 to 1,462 s each on 16 vCPUs (AMD EPYC).", "PBEsol relaxation of the unit cell in our DFT code, with starts or steps proposed by the learned potential PET-MAD, and its Berry phases (4 atoms): 20 s on 8 vCPUs (AMD EPYC).", "PBEsol single points in our DFT code, with a search for lower electronic states, 2 runs (432 to 433 atoms): 320 to 935 s each on 16 vCPUs (AMD EPYC, Intel Xeon).", "LDA relaxation of the unit cell in our DFT code, with starts or steps proposed by the learned potential PET-MAD, and its Berry phases (4 atoms): 17 s on 8 vCPUs (AMD EPYC).", "LDA single points in our DFT code, with a search for lower electronic states, 2 runs (432 to 433 atoms): 318 to 1,874 s each on 16 vCPUs (AMD EPYC, Intel Xeon).", "HSE06 relaxation of the unit cell in our DFT code, with starts or steps proposed by the learned potential PET-MAD (4 atoms): 19 s on 8 vCPUs (AMD EPYC).", "HSE06 single points in our DFT code, with a search for lower electronic states (432 atoms): 184 s on one H200.", "HSE06 single points in our DFT code, with a search for lower electronic states (433 atoms): 9,938 s on 32 vCPUs (AMD EPYC)."]}